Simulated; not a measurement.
{"formula": "YTiGe", "space_group": "P4/nmm", "property": "Bader charges", "method": {"name": "r²SCAN, with Bader's analysis of the density", "program": "our DFT code", "known_error": "In our tests on over 100 crystals, our DFT code's and VASP's mean charges of an element differed by 0.01 e in the median, and by about 0.3 e at most, in perchlorates, where our DFT code's match a calculation with all the electrons."}, "notes": ["A Bader charge is not an oxidation state: in a salt it's usually smaller, and in an alloy it also counts how the atoms share the space.", "Our own script averages the atoms' charges, and gives any maximum of the density on a bond between two like atoms of a non-metal or metalloid to those atoms.", "Electrons between the atoms, as in an electride, count as an atom's unless the density has a maximum there.", "The remaining notes are on the crystal's structure and ground state.", "r²SCAN can give a metal moments that are too large, or that the real one lacks, and can choose the wrong order."], "structure": {"origin_choice": 2, "cell": {"a": 4.044, "c": 7.738}, "sites": [["Y", "2c", 0.25, 0.25, 0.3481], ["Ti", "2a", 0.75, 0.25, 0], ["Ge", "2c", 0.25, 0.25, 0.7593]], "relaxed_in": "r²SCAN", "starting_structure": "a measured one from the Crystallography Open Database"}, "values": {"mean_charges_e": {"Y": 1.52, "Ti": 0.76, "Ge": -2.28}, "mean_basin_volumes_Å3": {"Y": 17.4, "Ti": 14.6, "Ge": 31.3}}, "ground_state": {"method": "r²SCAN", "program": "our DFT code", "energy_above_hull_meV_per_atom": 0, "magnetic_order": "ferromagnetic"}, "run_times": {"this_property": ["Our DFT code, r²SCAN single point with Bader charges (6 atoms, 784 k-points, spin-polarised): 53 s on 4 vCPUs (AMD EPYC)."]}}